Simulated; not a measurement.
{"formula": "Ca2VO4Cl", "space_group": "Pbcm", "property": "point defect", "of": {"defect": "Ca vacancy", "site": ["Ca", "4d", 0.3603, 0.528, 0.25]}, "method": {"name": "r²SCAN supercell at one k-point, searched from several starting structures in PBEsol, corrected for its size, and set against HSE06's band edges", "program": "VASP 6.6.1, with our DFT code for the band edges and the permittivity, and pydefect 0.10.1 for the correction", "known_error": "This sort of defect wasn't checked systematically, but donors' levels deeper than 0.1 eV were 0.4 eV from measured ones on average, and anion vacancies' 0.6 eV, and localised holes were up to 0.8 eV too deep; formation energies were 0.5 eV off for Schottky and Frenkel pairs, nearly all in halides, and a like calculation of neutral oxygen vacancies was 0.8 eV off."}, "notes": ["At a charge of 0 or above, the vacancy's holes can bond the anions around it in many ways. So further starting structures brought those anions together, or moved one towards the empty site. The most promising new structures, if any, were also relaxed in r²SCAN, and count where it finds them clearly lower. A still lower one isn't ruled out.", "Only the nearest neighbours are listed, so longer bonds may be left out. In such a compound of V, HSE06's gap may be too wide as well as too narrow, and the levels' depths err with it. The edges' error also passes into the formation energies of charged states, and of those with a shallow or localised carrier.", "The remaining notes are on the crystal's structure and ground state.", "In our tests on thirteen oxides of pentavalent V, the gap in r²SCAN was from 13% narrower than the measured one to 30% wider, and more often wider."], "caution": "Some of these results are doubtful; see the notes after them.", "structure": {"cell": {"a": 6.291, "b": 7.13, "c": 11.036}, "sites": [["Ca", "4c", 0.1207, 0.25, 0], ["Ca", "4d", 0.3603, 0.528, 0.25], ["V", "4c", 0.6258, 0.25, 0], ["O", "8e", 0.2107, 0.5651, 0.0286], ["O", "8e", 0.464, 0.231, 0.624], ["Cl", "4d", 0.0146, 0.808, 0.25]], "relaxed_in": "r²SCAN", "starting_structure": "a measured one from the Crystallography Open Database"}, "values": {"host_band_gap_eV": 4.93, "stable_charges": null, "transition_levels": [{"charges": "0/-1", "above_valence_band_eV": null, "below_conduction_band_eV": null}, {"charges": "-1/-2", "above_valence_band_eV": 1.96, "below_conduction_band_eV": 2.97, "kind": "hole localised at the defect"}], "formation_energy_with_fermi_level_at_valence_band_top_eV": {"+2": 2.66, "0": null, "-1": 4.89, "-2": 6.85}, "formation_energy_with_fermi_level_in_mid_gap_eV": 1.92, "growth_for_these_energies": {"favours_the_defect": "most", "chemical_potentials_from_elements_at_0_K_eV": {"Ca": -6.17}, "in_equilibrium_with": ["Cl₂ gas at 1000 K and 1 bar", "solid Ca₅V₃O₁₂Cl from the Materials Project"]}, "opposite_growth": {"chemical_potentials_from_elements_at_0_K_eV": {"Ca": -2.44}, "in_equilibrium_with": ["solid CaO from the Materials Project", "solid Ca₄OCl₆ from the Materials Project", "solid CaV₂O₄ from the Materials Project"], "adds_to_formation_energy_eV": 3.74}, "unpaired_electrons": {"-1": 1, "-2": 0}, "capture_of_a_carrier": {"charge_before": -1, "captures": "electron", "zero_phonon_line_eV": 2.97, "relaxation_energy_eV": 1.48, "mean_phonon_energy_meV": 33, "huang_rhys_factor": 44.9, "classical_barrier_to_nonradiative_capture_eV": 0.38, "emission_peak_if_radiative_eV": 1.49, "emission_width_at_300_K_eV": 0.69}}, "ground_state": {"method": "r²SCAN", "program": "our DFT code", "energy_above_hull_meV_per_atom": 0, "magnetic_order": "none"}, "notes_on_the_results": {"notes": ["Charges from +2 to −2 were calculated, in a supercell of 64 atoms whose images lie 9.5 Å apart. There, at one mean-value k-point, away from Γ, VASP relaxed 47 defect structures with PBEsol, and then, with r²SCAN, the best at each charge that the defect held. A relaxation stops, often at its first step in the second functional, once it is predicted to gain under 4 meV more in the first or 8 meV in the second, and that gain is counted. One that runs out of steps may have up to 50 meV left. The size correction (after Kumagai and Oba) uses a static permittivity of 8.7 to 11.1 by axis. Of two sites it is on the one that is lowest at a charge of −2, by 0.18 eV in PBEsol. Its other charges were started only there, and on another site its levels may differ.", "Aligned by the mean electrostatic potential, HSE06's valence-band top lies 0.56 eV below r²SCAN's, and its conduction-band bottom 0.55 eV above r²SCAN's, whose gap is 3.82 eV with the supercell's settings. Unless it is said below, a deep level stays put while those edges move, so its depth changes by that edge's shift.", "The level (0/−1) isn't given: a further hole may well be held like the one before it, but this method can't show how deeply. At the level (−1/−2) the hole is localised on a pair of Cl that were 3.59 Å apart. Its energy is taken from the orbital that it empties, in the distorted cell with that orbital filled, since r²SCAN would spread it out, and moves with the valence-band top from r²SCAN to HSE06.", "At a charge of −2, its 6 nearest O (at first 2.40 to 2.63 Å away) move about 0.15 Å outwards, and its nearest Cl (at first 2.83 Å away) moves about 0.15 Å outwards. At a charge of +2, one Cl atom nearby moves 3.6 Å, into the empty site, and then has 2 O at 1.69 Å. At a charge of −1 the defect has the localised hole. It is shared by two Cl, which close from 3.59 to 2.73 Å and hold 48% and 46% of its orbital.", "At a charge of −1 the defect can capture an electron from the conduction-band bottom, which frees 2.97 eV. The atoms then move, by 4.6 amu^½ Å in mass-weighted distance, and give 1.48 eV to phonons, so the emission peaks at 1.49 eV. Of that relaxation, 0.31 eV is the correction for the cell's size, mostly for the ions' polarisation beyond it. The motion and its forces are only those within the cell. By the forces that set off that motion, the phonons' mean energy is 33 meV, and so the Huang–Rhys factor is 45. That makes the band 0.52 eV wide at half its height in the cold, and 0.69 eV at 300 K. The two states' parabolas cross 0.38 eV up, which is the classical barrier to capture without light. Any error in HSE06's gap passes into these energies. Stiff modes rule the phonons' mean energy, so the Huang–Rhys factor is a lower bound. The electron is taken from its band's edge, though by this method it first traps itself in this crystal, by 1.01 eV, which would lower the zero-phonon line by as much. In our tests in GaN, this method's emission peaks were 0.15 to 0.9 eV too low.", "These further numbers aren't settled. A state at a charge of 0 isn't counted, since this method can't put a further, loosely held hole on the same footing as the trapped first one. If it is counted, then by r²SCAN's own states, at +2, +1, 0, −1 and −2, without the trapped one, (+1/0) lies 1.11 eV above the valence-band top, (0/−2) lies 1.15 eV above the valence-band top and the metastable (0/−1) lies 1.17 eV above the valence-band top.", "By this method a hole also traps itself in the perfect crystal, by 0.81 eV, so no more than the rest of its depth binds it to the defect. Whether a charge more positive than 0 is stable isn't known, since that turns on an energy that this method can't give.", "These numbers aren't settled, and are only for information. The charges that came out stable are +2, −1 and −2. With the Fermi level at the valence-band top, the formation energy came out at 3.43 eV at a charge of +1 and 4.64 eV or less at 0. A bound isn't a run's energy, but that of the next charge with a weakly bound carrier added. Counted from the valence-band top, the runs put the level (+2/−1) at 0.74 eV.", "Cl₂ and O₂ are taken as no richer than at 1000 K and 1 bar, and all else is at 0 K. With the Fermi level less than 1.51 eV below the conduction-band bottom its energy is below zero, so it would form until it had pushed the Fermi level back."]}, "run_times": {"this_property": ["Our DFT code, r²SCAN single point (32 atoms, 24 k-points): 44 s on 4 vCPUs (Intel Xeon).", "Our DFT code, HSE06 single point with band energies (32 atoms, 12 k-points, bands at 1 k-point): 3.4 min on 16 vCPUs (Intel Xeon).", "Our DFT code, r²SCAN single point with band energies (32 atoms, 54 k-points, bands at 4 k-points): 11 s on 16 vCPUs (Intel Xeon).", "Our DFT code, r²SCAN DFPT Γ-point phonons, permittivity and Born charges with their ground state (32 atoms, 24 k-points, further k-points of its own for the field's response): 2.1 min on 16 vCPUs (Intel Xeon).", "pydefect, finite-size charge corrections, 42 runs: 1 to 6 s each on 4 vCPUs (AMD EPYC), summing to 1.7 min.", "Its runs, timed or not, include those on the perfect crystal, and any on an element, but not those behind its hull of competing phases."]}}